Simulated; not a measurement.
{"formula": "K2CoBr2Cl4", "space_group": "C2/m", "property": "magnetic ground state among collinear orders", "method": {"name": "r²SCAN+U+rVV10 (U = 2.3 eV on Co)", "program": "dft", "known_error": "On oxides and halides with a U in our tests, it told rightly whether a magnet has a net moment or is an antiferromagnet in 158 of 184, missed measured ordered moments by 0.3 μB on average, and gave an order to 10 of 11 that really have none. Its competing phases and elements may have used any of our builds. Put on one zero, their energies agreed within 0.13 meV per atom in nine of ten, but about one magnetic run in fifty ended in another state."}, "notes": ["The moments are spins alone, and a site's is that within a sphere whose radius is about 0.4 of its atom's shortest bond.", "The polarisation is averaged over about 0.1 eV.", "Moments that are too large can reverse the polarisation's sign, as they do in iron.", "With a U, an order of the d orbitals can distort a crystal far more than it really does."], "caution": "Some of these results are doubtful; see the notes after them.", "values": {"magnetic_order": "ferromagnetic", "kind_of_order_is_decided_in_this_method": false, "net_moment_μB_per_formula_unit": 1.01, "magnetisation_T": 0.052, "site_moments_μB": {"Co": 1.8, "Br": -0.14, "Cl": -0.09}, "spin_polarisation_at_fermi_level_percent": 63, "list_of_orders": [{"order": "parallel spins", "energy_meV_per_magnetic_atom": 0}, {"order": "spins opposed in half of the Co–Co pairs at 6.79 Å, half at 6.82 Å and none at 6.96 Å", "energy_meV_per_magnetic_atom": 11.1}, {"order": "spins opposed in none of the Co–Co pairs at 6.79 Å, half at 6.82 Å and half at 6.96 Å", "energy_meV_per_magnetic_atom": 13.4}, {"order": "spins opposed in half of the Co–Co pairs at 6.79 Å, half at 6.82 Å and all at 6.96 Å", "energy_meV_per_magnetic_atom": 14.2}, {"order": "spins opposed in all of the Co–Co pairs at 6.79 Å, none at 6.82 Å and all at 6.96 Å", "energy_meV_per_magnetic_atom": 18.6}]}, "structure": {"cell": {"a": 11.647, "b": 6.972, "c": 6.959, "beta": 126.32}, "sites": [["K", "4i", 0.2495, 0, 0.751], ["Co", "2a", 0, 0, 0], ["Br", "4i", 0.2612, 0, 0.2654], ["Cl", "8j", 0.0009, 0.2311, 0.7714]], "relaxed_in": "r²SCAN+U+rVV10 (U = 2.3 eV on Co)", "starting_structure": "a calculated one from the Alexandria database"}, "ground_state": {"method": "r²SCAN+U+rVV10", "program": "dft", "energy_above_hull_meV_per_atom": 144}, "notes_on_the_results": {"notes": ["By their coarse meshes of k-points, the list's energies can be several meV off.", "The crystal's structure is within 0.1 Å of space group I4/mmm.", "The crystal's relaxation began in space group I4/mmm with 9 atoms in the primitive cell, and didn't keep that symmetry.", "The magnetic order is undecided, since the lowest states are too close to rank with confidence. One of them has opposed spins and no net moment, and the values are for another.", "This is the lowest state found from eight collinear starts. The list's distances and energies, per Co, are from rougher runs with fewer k-points, on the structure relaxed from parallel spins. With the two compared states relaxed and with the full k-points, the best other state lies 2.5 meV per Co higher. The gap depends on the order: in r²SCAN+U+rVV10 and on the same k-points, another state, with opposed spins and no net moment, has a gap of 0.26 eV. The list leaves out further states, from +18.6 up.", "The best other state, which lay at +11.1 meV per Co in the rougher runs, has relaxed into a structure that differs from the ground state's by a strain of up to 1.9% and shifts of up to 0.20 Å. A start with parallel spins that is relaxed from there reaches no clearly lower form.", "The electrons with a U may settle in several states, and this is the lowest that a search found in this cell. The orbitals with a U have less symmetry than the starting structure, and the atoms were free to follow. A run that starts from free atoms' orbitals, with high parallel spins, ends instead in another metallic state. That lies 6 meV per atom above the lowest state that a search of the orbitals finds, with both on a starting guess that a learned potential had relaxed and DFT hadn't.", "The minority spin has a gap of 1.76 eV, with the Fermi level within 0.05 eV of its lower edge.", "The crystal comes out as a metal with its U, which suits insulators: a U favours moments, and an order of charges or orbitals that would open a gap can be missed."]}}